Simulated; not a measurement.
{"formula": "Cu2RuO5", "space_group": "C2/m", "property": "Mössbauer parameters", "of": {"nucleus": "99Ru"}, "method": {"name": "r²SCAN", "program": "dft", "known_error": "In our tests its isomer shifts missed 11 measured ones by 0.06 mm/s on average, of a range of 1.9."}, "notes": ["The parameters are for atoms at rest. Velocities are for the γ ray of 89.4 keV. They are calculated without the U, on the structure and in the magnetic order that r²SCAN+U gave. The coupling is eQVzz, for the excited level's tabulated quadrupole moment Q of +231 mb (Stone, IAEA, INDC(NDS)-0833, 2021).", "The hyperfine field rests on the calculated magnetic order, leaves out its orbital and dipolar parts, which can be as large, and isn't given as a value. In our tests on two oxides, with parallel spins, it was 0.9 and 2.9 times the measured one.", "The isomer shift is against Ru metal, from the density at the nucleus by a straight line that is fitted to the measured shifts of 11 sites. Four of those are complex ions, which we calculated in salts of our own choice. We haven't compared this nucleus's calculated couplings with measured ones.", "The gradients are those of the magnetic state, whose order, uneven filling of the orbitals or slight distortion can give a site a gradient or an asymmetry that the structure's symmetry forbids.", "The gradient at Ru depends on how its open d shell is filled, which spin–orbit coupling, left out here, can change. In our tests on four salts of Fe with nearly degenerate d orbitals, the splittings were mostly 1.6 to 3 times too large.", "The remaining notes are on the crystal's structure and ground state.", "r²SCAN+U can choose the wrong magnetic order, or give one to a crystal that really has none.", "Where Cu is beyond divalent, the gap and the moments can be false: r²SCAN with a U gave both to LaCuO₃, whose films are paramagnetic metals (Wang et al., arXiv:2504.07369, 2025)."], "caution": "Some of these results are doubtful; see the notes after them.", "structure": {"cell": {"a": 9.565, "b": 6.36, "c": 8.159, "beta": 121.28}, "sites": [["Cu", "4e", 0.25, 0.25, 0], ["Cu", "4i", 0.0532, 0, 0.1981], ["Ru", "4i", 0.3957, 0, 0.6829], ["O", "4i", 0.1545, 0, 0.0343], ["O", "4i", 0.2606, 0, 0.4338], ["O", "4i", 0.3082, 0, 0.8239], ["O", "8j", 0.0324, 0.2792, 0.7547]], "relaxed_in": "r²SCAN+U (U = 3 eV on Cu)", "starting_structure": "a calculated one from the Open Quantum Materials Database"}, "values": {"sites": {"Ru": {"isomer_shift_mm_per_s": 0.36, "quadrupole_coupling_mm_per_s": -0.25, "Vzz_1e21_V_per_m2": -3.28, "asymmetry": 0.66, "Vzz_axis": "along b", "contact_hyperfine_field_T": null}}}, "ground_state": {"method": "r²SCAN+U", "program": "dft", "energy_above_hull_meV_per_atom": 90, "magnetic_order": "antiferromagnetic"}, "notes_on_the_results": {"notes": ["At Ru the calculation gives a contact hyperfine field of size 25.6 T.", "By Löwdin's projections, Ru's d orbitals hold 5.98 electrons, and dxy + dx²−y² − (dxz + dyz)/2 − dz² is −0.20, with z along the axis of Vzz. These counts move charge from anions to cations, so they compare only between sites with like neighbours, and to about 0.03 electron. A positive imbalance makes Vzz more positive, but uneven p orbitals, which aren't counted, often outweigh it.", "By the DFT code in r²SCAN the crystal is a metal, with moments of up to 0.65 μB, so these values are of another state than the DFT code's in r²SCAN+U.", "The remaining notes are on the crystal's structure and ground state.", "The electrons with a U may settle in several states, and this is the lowest that a search found in this cell.", "The crystal has moments on Ru, which has no U, and in our tests on such compounds the gap in r²SCAN+U was typically a third of HSE06's.", "The ground state leaves out spin–orbit coupling, which is strong on Ru, and can change or remove the moments, and with them the order and any gap."]}, "run_times": {"this_property": ["r²SCAN single point, 3 runs (32 atoms, spin-polarised): from 42 s (24 k-points) to 4.2 min (240 k-points) on 16 vCPUs (AMD EPYC), summing to 8.1 min.", "r²SCAN single point with electric field gradients, 2 runs (32 atoms, spin-polarised): 3.2 min (162 k-points) and 3.8 min (288 k-points) on 16 vCPUs (AMD EPYC).", "Together these used 4.0 vCPU-hours."]}}